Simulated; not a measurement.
{"formula": "NaLiCeSe3", "space_group": "P2_1/m", "property": "Bader charges", "method": {"name": "r²SCAN+rVV10, with Bader's analysis of the density", "program": "our DFT code", "known_error": "In our tests on over 100 crystals, our DFT code's and VASP's mean charges of an element differed by 0.01 e in the median, and by about 0.3 e at most, in perchlorates, where our DFT code's match a calculation with all the electrons."}, "notes": ["Sites are numbered by element in the order of the structure's list, and are given only where an element's atoms differ by 0.05 e or more.", "A Bader charge is not an oxidation state: in a salt it's usually smaller, and in an alloy it also counts how the atoms share the space.", "Our own script averages the atoms' charges, and gives any maximum of the density on a bond between two like atoms of a non-metal or metalloid to those atoms.", "The remaining notes are on the crystal's structure and ground state.", "r²SCAN leaves the 4f electron of trivalent Ce at the Fermi level, which can make an insulator a metal. A partly filled 4f shell has several states in r²SCAN, and a calculation can end in one that is up to 0.1 eV per atom above the lowest."], "caution": "The crystal's structure or ground state is in some doubt; see the notes after the results.", "structure": {"cell": {"a": 7.125, "b": 4.2, "c": 9.754, "beta": 90.85}, "sites": [["Na", "2e", 0.084, 0.25, 0.1764], ["Li", "2e", 0.7826, 0.25, 0.4853], ["Ce", "2e", 0.4078, 0.25, 0.8108], ["Se", "2e", 0.0854, 0.25, 0.6583], ["Se", "2e", 0.4318, 0.25, 0.3394], ["Se", "2e", 0.7282, 0.25, 0.0067]], "relaxed_in": "r²SCAN+rVV10", "starting_structure": "a calculated one from the Alexandria database"}, "values": {"mean_charges_e": {"Na": 0.85, "Li": 0.9, "Ce": 1.84, "Se": -1.2}, "charges_of_unlike_sites_e": {"Se1": -1.28, "Se2": -1.15, "Se3": -1.17}, "mean_basin_volumes_Å3": {"Na": 9.4, "Li": 4.1, "Ce": 19.5, "Se": 37.6}}, "ground_state": {"method": "r²SCAN+rVV10", "program": "our DFT code", "energy_above_hull_meV_per_atom": 47, "magnetic_order": "none"}, "notes_on_the_results": {"notes": ["The remaining notes are on the crystal's structure and ground state.", "The crystal's relaxation moved far from the starting structure.", "At its size, the gap in r²SCAN+rVV10 is typically 20 to 40% too narrow, by our tests, and can be under half the real one.", "Its Ce comes out tetravalent, with no moment, which is doubtful in a compound without N, O, F or Cl: in our tests Ce was trivalent in all 30 such compounds that had a gap and a measured structure, though most of their formulas ask for that. So the real crystal, if it exists, may have moments on Ce, and then a narrower gap or none, whatever the method's usual error."]}, "run_times": {"this_property": ["Our DFT code, r²SCAN+rVV10 single point with Bader charges (12 atoms, 144 k-points): 34 s on 16 vCPUs (Intel Xeon)."]}}